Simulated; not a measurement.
{"formula": "Ba2Ir2In3", "space_group": "C2/m", "property": "orbital make-up of the electronic states", "method": {"name": "r²SCAN, with Löwdin's projections of the states", "program": "our DFT code", "known_error": "In our tests on 61 crystals, our DFT code and VASP agreed within 0.05 eV on a centre and 1 point on a share nine times in ten, but another choice of orbitals often changes a share by 10 to 60% of itself, and typically moves a centre by 0.1 eV, or by 0.3 for an early metal's d and 0.7 for a metal's p."}, "notes": ["Our DFT code projects the states on free atoms' orbitals, made orthogonal by Löwdin's method, and our own script averages over energy, so counts and shares are approximate.", "A shell's centre is the mean energy of the middle 80% of its filled states, over all its element's atoms, and its marks are the means around their 10% and 90% points. Its count includes its share of the bonds, so a formally empty shell has one too.", "Energies are from the Fermi level, and states are counted down to −12 eV, or −17 for Ba 5p, In 5s and In 5p. A shell may have gaps between its marks, so its centre is a mean and needn't be a level. Weight in a distant band can pull a mark far out, and the centre too.", "Densities of states are of both spins, and are converged to about 5%, except beside narrow peaks and in dips. Those at the Fermi level are averaged over about 0.1 eV, so beside a steep edge they take in its tail.", "The rest of the states lies in shells that aren't named, such as most elements' outer s, or in no orbital, as between the atoms. Most metals' empty p shells aren't projected on, so their neighbours' counts and shares take in part of that weight.", "The empty d shell of Ba is projected on for the shares, and not for the counts.", "The d shell of Ba is wide enough to take in part of the neighbours' states, so its weight at the Fermi level can be too high.", "These states are calculated without spin–orbit coupling, which would split Ba 5p, In 5p and Ir 5d."], "structure": {"cell": {"a": 11.623, "b": 4.411, "c": 8.17, "beta": 118.61}, "sites": [["Ba", "4i", 0.3578, 0, 0.2308], ["Ir", "4i", 0.3807, 0, 0.7938], ["In", "2a", 0, 0, 0], ["In", "4i", 0.149, 0, 0.44]], "relaxed_in": "r²SCAN", "starting_structure": "a calculated one from the Alexandria database"}, "values": {"filled_shells": {"Ba 5p": {"electrons_per_atom": 5.9, "centre_eV": -13.76, "lower_mark_eV": -14.2, "upper_mark_eV": -13.2}, "Ir 5d": {"electrons_per_atom": 8.4, "centre_eV": -2.03, "lower_mark_eV": -3.5, "upper_mark_eV": -1.0}, "In 5s": {"electrons_per_atom": 1.3, "centre_eV": -5.75, "lower_mark_eV": -8.0, "upper_mark_eV": -1.9}, "In 5p": {"electrons_per_atom": 2.3, "centre_eV": -2.84, "lower_mark_eV": -7.7, "upper_mark_eV": -0.5}}, "states_at_the_fermi_level_per_eV_per_atom": 0.4, "mean_states_per_eV_per_atom_in_ranges_from_the_fermi_level": {"−1.5 to 0 eV": 0.67, "−0.3 to 0 eV": 0.38, "0 to 0.3 eV": 0.43, "0 to 1.5 eV": 0.55}, "shares_at_the_fermi_level_percent": {"In 5p": 37, "Ir 5d": 25, "Ba 5d": 23, "In 5s": 4, "the rest": 11}, "states_at_the_fermi_level_per_eV_per_atom_of_its_element": {"Ba 5d": 0.33, "Ir 5d": 0.36, "In 5s": 0.037, "In 5p": 0.35}}, "ground_state": {"method": "r²SCAN", "program": "our DFT code", "energy_above_hull_meV_per_atom": 63, "magnetic_order": "none"}, "notes_on_the_results": {"notes": ["Within 1.5 eV of the Fermi level the density of states, per eV and atom and averaged over about 0.1 eV, is highest (1.10) at the lower end of that range. Within 1.5 eV of the Fermi level it is lowest (0.37) at −0.15 eV."]}, "run_times": {"this_property": ["Our DFT code, r²SCAN single point with density of states, 2 runs (7 atoms, 9×9×9 k-mesh, 17×17×17 k-mesh for the density of states): 55 s to 1.9 min each on 16 vCPUs.", "Of these, the runs added for the analysis of the shells (methods run: r²SCAN) used 15 vCPU-minutes.", "Of these, the runs added for the analysis of the Fermi level (methods run: r²SCAN) used 31 vCPU-minutes.", "A calculation may also rest on runs that weren't added for it."]}}